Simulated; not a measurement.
{"formula": "K4OsO4", "space_group": "C2/m", "property": "effective masses", "method": {"name": "r²SCAN without spin–orbit coupling or phonons, as the bare bands' conductivity masses, averaged over each edge's carriers at 300 K", "program": "The DFT code and BoltzTraP2 26.3.1"}, "notes": ["A carrier's mass is the harmonic mean over directions.", "The distance to the next band is the least at one k-point, among the states within 0.1 eV of the edge.", "The masses are averaged over magnetic domains.", "Spin–orbit coupling on its heavy atoms can change the masses markedly.", "The moments are held in their order, which a real crystal may have lost at 300 K. Another order, even of nearly the same energy, can halve or double a heavy mass.", "The remaining notes are on the crystal's structure and ground state.", "The magnetic orders were compared without spin–orbit coupling, which is strong on Os, and can change which is lowest.", "r²SCAN can choose the wrong magnetic order, or give one to a crystal that really has none."], "caution": "Some of these results are doubtful; see the notes after them.", "values": {"electron_mass_mₑ": 15, "electron_masses_by_direction_mₑ": {"along b": 9.5, "at 8° from a": 15, "at 8° from the normal to the ab plane": 30}, "electron_density_of_states_mass_mₑ": 9.3, "effective_density_of_conduction_states_at_300_K_per_cm3": 7.1e+20, "distance_to_the_next_conduction_band_of_its_spin_eV": 0.56, "hole_mass_mₑ": 36, "hole_masses_by_direction_mₑ": {"at 23° from [101]": 31, "along b": 34, "along [10−1]": 44}, "hole_density_of_states_mass_mₑ": 17, "effective_density_of_valence_states_at_300_K_per_cm3": 1.7e+21, "distance_to_the_next_valence_band_of_its_spin_eV": 0.0}, "structure": {"cell": {"a": 9.222, "b": 6.278, "c": 6.153, "beta": 106.29}, "sites": [["K", "4i", 0.1922, 0, 0.5836], ["K", "4i", 0.3774, 0, 0.1359], ["Os", "2a", 0, 0, 0], ["O", "8j", 0.1077, 0.2128, 0.199]], "relaxed_in": "r²SCAN", "starting_structure": "a calculated one, made by putting other elements into a structure from the Materials Project or the Crystallography Open Database and relaxing it with the learned potential PET-OMat"}, "ground_state": {"method": "r²SCAN", "program": "dft", "energy_above_hull_meV_per_atom": 11, "magnetic_order": "antiferromagnetic"}, "notes_on_the_results": {"notes": ["The gap of these bands, 0.92 eV, is well under HSE06's, 2.14, so their edges may be other states than the real ones, or have other shapes.", "The magnetic cell is twice as large as the crystal's primitive cell. That folds the bands, so the next band can be the same one, brought from another wavevector.", "The remaining notes are on the crystal's structure and ground state.", "The crystal lies 11 meV per atom above another structure of this formula, one built by analogy with a form of Rb₄OsO₄, in space group I4/m.", "Without a U, the gap in r²SCAN of a compound with moments on an open d shell can be several times too narrow."], "on_the_method": {"known_error": "We have no test on magnets or on bands as narrow as its electrons' and holes', whose masses depend strongly on the functional, and whose real carriers often hop as small polarons."}}, "run_times": {"this_property": ["r²SCAN single point with band energies, 4 runs (18 atoms, 120 k-points, spin-polarised): from 34 s to 2.0 min (both of those: bands at 320 k-points) on 16 vCPUs, summing to 4.0 min.", "BoltzTraP2, band interpolation and Boltzmann transport (18 atoms, 6 bands, 252 irreducible k-points): 4 s on 4 vCPUs (AMD EPYC).", "Together these used 64 vCPU-minutes."]}}